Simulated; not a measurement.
{"formula": "AmIBr", "space_group": "Pnma", "property": "Bader charges", "method": {"name": "r²SCAN+rVV10, with Bader's analysis of the density", "program": "our DFT code", "known_error": "In our tests on over 100 crystals, our DFT code's and VASP's mean charges of an element differed by 0.01 e in the median, and by about 0.3 e at most, in perchlorates, where our DFT code's match a calculation with all the electrons."}, "notes": ["A Bader charge is not an oxidation state: in a salt it's usually smaller, and in an alloy it also counts how the atoms share the space.", "Our own script averages the atoms' charges, and gives any maximum of the density on a bond between two like atoms of a non-metal or metalloid to those atoms.", "The values leave out spin–orbit coupling.", "The remaining notes are on the crystal's structure and ground state.", "Nearly all the compounds of Am from which the hull is built are copies of like elements' compounds, so a missing competing phase is likelier than usual.", "In our tests against measurement, r²SCAN bound trivalent americium too weakly, by about 0.8 eV for each Am atom, and tetravalent by 0.4. So it can make americium divalent where it really isn't.", "r²SCAN puts the filled 5f levels of americium too high and the empty ones too low, so the real gap may be much wider than r²SCAN's, as it was by 1.5 to 2 eV in our tests of three dioxides.", "The ground state's two gaps alone don't show whether spin–orbit coupling has inverted the bands.", "With spin–orbit coupling a gap in r²SCAN+rVV10 is usually too narrow, unless the bands are inverted, so it needn't be nearer the real one than the gap without.", "r²SCAN+rVV10 can choose the wrong magnetic order, or give one to a crystal that really has none."], "structure": {"cell": {"a": 8.286, "b": 4.713, "c": 9.659}, "sites": [["Am", "4c", 0.2283, 0.25, 0.1304], ["I", "4c", 0.4723, 0.25, 0.8332], ["Br", "4c", 0.3562, 0.25, 0.436]], "relaxed_in": "r²SCAN+rVV10", "starting_structure": "a guess, made by putting other elements into another crystal's structure, with its cell estimated from like compounds, by learned potentials and a fit to DFT's volumes"}, "values": {"mean_charges_e": {"Am": 1.45, "I": -0.7, "Br": -0.75}, "mean_basin_volumes_Å3": {"Am": 23.8, "I": 40.5, "Br": 30.1}}, "ground_state": {"method": "r²SCAN+rVV10", "program": "our DFT code", "energy_above_hull_meV_per_atom": 0, "magnetic_order": "ferromagnetic"}, "run_times": {"this_property": ["Our DFT code, r²SCAN+rVV10 single point with Bader charges (12 atoms, 112 k-points, spin-polarised): 56 s on 16 vCPUs (Intel Xeon)."]}}